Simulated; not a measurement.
{"formula": "Y8Si3PTe4", "space_group": "R-3m", "property": "Bader charges", "method": {"name": "r²SCAN+rVV10, with Bader's analysis of the density", "program": "our DFT code", "known_error": "In our tests on over 100 crystals, our DFT code's and VASP's mean charges of an element differed by 0.01 e in the median, and by about 0.3 e at most, in perchlorates, where our DFT code's match a calculation with all the electrons."}, "notes": ["A Bader charge is not an oxidation state: in a salt it's usually smaller, and in an alloy it also counts how the atoms share the space.", "Our own script averages the atoms' charges, and gives any maximum of the density on a bond between two like atoms of a non-metal or metalloid to those atoms.", "Electrons between the atoms, as in an electride, count as an atom's unless the density has a maximum there.", "The values leave out spin–orbit coupling."], "structure": {"cell": {"a": 8.39, "c": 21.151}, "sites": [["Y", "6c", 0, 0, 0.2399], ["Y", "18h", 0.1667, 0.8333, 0.5722], ["Si", "9d", 0.5, 0, 0.5], ["P", "3b", 0, 0, 0.5], ["Te", "3a", 0, 0, 0], ["Te", "9e", 0.5, 0, 0]], "relaxed_in": "r²SCAN+rVV10", "starting_structure": "a calculated one from the Alexandria database"}, "values": {"mean_charges_e": {"Y": 1.74, "Si": -2.12, "P": -1.97, "Te": -1.39}, "mean_basin_volumes_Å3": {"Y": 16.4, "Si": 35.0, "P": 32.9, "Te": 40.2}}, "ground_state": {"method": "r²SCAN+rVV10", "program": "our DFT code", "energy_above_hull_meV_per_atom": 2, "magnetic_order": "none"}, "run_times": {"this_property": ["Our DFT code, r²SCAN+rVV10 single point with Bader charges (16 atoms, 8×8×8 k-mesh): 25 s on 16 vCPUs (AMD EPYC)."]}}